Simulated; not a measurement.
{"formula": "Ti3Mn3SiAs2", "space_group": "P-62m", "property": "electric field gradients and quadrupole couplings", "method": {"name": "r²SCAN", "program": "dft", "known_error": "In our tests on 74 crystals, none a known magnet or with a U, 83 quadrupole couplings lay typically 10% from the measured ones, but small ones can be far off, and in four salts with nearly degenerate d orbitals Fe's Mössbauer splittings were mostly 1.6 to 3 times too large."}, "notes": ["The gradients are for atoms at rest. Vzz is the tensor's principal value of largest size. A coupling is the size of eQVzz/h, for the isotope's tabulated quadrupole moment Q (Stone, IAEA, INDC(NDS)-0833, 2021).", "The gradients are those of the magnetic state, whose order, uneven filling of the orbitals or slight distortion can give a site a gradient or an asymmetry that the structure's symmetry forbids. Where it makes a site's atoms differ, the largest is given. An NQR line leaves out the hyperfine field of that order, which would split it.", "The remaining notes are on the crystal's structure and ground state.", "r²SCAN can give a metal moments that are too large, or that the real one lacks, and can choose the wrong order.", "r²SCAN's large moments on Mn made several metals' volumes over 5% too large in our tests."], "caution": "Some of these results are doubtful; see the notes after them.", "values": {"sites": {"Ti": {"Vzz_1e21_V_per_m2": -3.28, "asymmetry": 0.37, "isotope": "49Ti", "quadrupole_coupling_size_MHz": 19.6, "highest_NQR_line_MHz": 4.14}, "Mn": {"Vzz_1e21_V_per_m2": 0.94, "asymmetry": 0.3, "isotope": "55Mn", "quadrupole_coupling_size_MHz": 7.47, "highest_NQR_line_MHz": 2.2}, "Si": {"Vzz_1e21_V_per_m2": -1.59, "asymmetry": 0.0}, "As": {"Vzz_1e21_V_per_m2": -2.12, "asymmetry": 0.0, "Vzz_axis": "along c", "isotope": "75As", "quadrupole_coupling_size_MHz": 16.0, "highest_NQR_line_MHz": 7.98}}}, "structure": {"cell": {"a": 6.48, "c": 3.635}, "sites": [["Ti", "3f", 0.4128, 0, 0], ["Mn", "3g", 0.7556, 0, 0.5], ["Si", "1a", 0, 0, 0], ["As", "2d", "1/3", "2/3", 0.5]], "relaxed_in": "r²SCAN", "starting_structure": "a guess, made by putting other elements into another crystal's structure, and relaxing or resizing it with learned potentials"}, "ground_state": {"method": "r²SCAN", "program": "dft", "energy_above_hull_meV_per_atom": 0, "magnetic_order": "ferrimagnetic"}, "notes_on_the_results": {"notes": ["By Löwdin's projections, As's p orbital along the axis of Vzz holds 1.36 electrons, and the two across it 1.36 each on average. These counts move charge from anions to cations, so they compare only between sites with like neighbours, and to about 0.03 electron. In our tests an imbalance of under 0.2 electron followed the gradient poorly.", "At Ti, Mn and Si, a coarser mesh of k-points may change the gradient by up to a quarter, or by 0.04 × 10²¹ V/m² where it is small."]}, "run_times": {"this_property": ["r²SCAN single point with electric field gradients, 2 runs (9 atoms, spin-polarised): 67 s (1,800 k-points) and 2.3 min (3,887 k-points) on 16 vCPUs (AMD EPYC).", "r²SCAN single point (9 atoms, 1,024 k-points, spin-polarised): 3.3 min on 4 vCPUs (AMD EPYC).", "Together these used 68 vCPU-minutes."]}}